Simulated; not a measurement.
{"formula": "RbLaMgTe3", "space_group": "Cmcm", "property": "electric field gradients and quadrupole couplings", "method": {"name": "r²SCAN+rVV10", "program": "dft", "known_error": "In our tests on 74 crystals, 83 quadrupole couplings of various elements lay typically 10% from the measured ones, and within 25% four times in five, though small ones can be far off."}, "notes": ["The gradients are for atoms at rest. Vzz is the tensor's principal value of largest size. A coupling is the size of eQVzz/h, for the isotope's tabulated quadrupole moment Q (Stone, IAEA, INDC(NDS)-0833, 2021). A site's number counts its element's sites in the structure's order.", "Spin–orbit coupling is left out, which can move the gradients at and beside Te. In our tests it moved some heavy elements' by next to nothing, and Bi's in Bi₂Se₃ by over half.", "The remaining notes are on the crystal's structure and ground state.", "The gap in r²SCAN+rVV10 is typically 20 to 30% too narrow, by our tests.", "With spin–orbit coupling a gap in r²SCAN+rVV10 is usually too narrow, so it needn't be nearer the real one than the gap without."], "caution": "Some of these results are doubtful; see the notes after them.", "values": {"sites": {"Rb": {"Vzz_1e21_V_per_m2": -0.47, "asymmetry": 0.8, "isotope": "87Rb", "quadrupole_coupling_size_MHz": 1.52, "highest_NQR_line_MHz": 0.837}, "La": {"Vzz_1e21_V_per_m2": 5.7, "asymmetry": 0.24, "Vzz_axis": "towards a neighbouring Te", "isotope": "139La", "quadrupole_coupling_size_MHz": 28.4, "highest_NQR_line_MHz": 6.05}, "Mg": {"Vzz_1e21_V_per_m2": -1.0, "asymmetry": 0.08, "isotope": "25Mg", "quadrupole_coupling_size_MHz": 4.79, "highest_NQR_line_MHz": 1.44}, "Te1": {"Vzz_1e21_V_per_m2": 9.78, "asymmetry": 0.58}, "Te2": {"Vzz_1e21_V_per_m2": 13.2, "asymmetry": 0.06}}}, "structure": {"cell": {"a": 4.658, "b": 15.829, "c": 12.31}, "sites": [["Rb", "4c", 0, 0.2532, 0.25], ["La", "4a", 0, 0, 0], ["Mg", "4c", 0, 0.537, 0.25], ["Te", "4c", 0, 0.9329, 0.25], ["Te", "8f", 0, 0.3672, 0.5625]], "relaxed_in": "r²SCAN+rVV10", "starting_structure": "a calculated one from the Alexandria database"}, "ground_state": {"method": "r²SCAN+rVV10", "program": "dft", "energy_above_hull_meV_per_atom": 16, "magnetic_order": "none"}, "notes_on_the_results": {"notes": ["Where the asymmetry is near 1, Vzz's sign and axis say little."]}, "run_times": {"this_property": ["r²SCAN+rVV10 single point with electric field gradients (12 atoms, 96 k-points): 41 s on 4 vCPUs (Intel Xeon)."]}}